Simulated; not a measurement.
{"formula": "YZnSn", "space_group": "P6_3/mmc", "property": "surface energy and work function", "of": {"face": "(1 0 -1 0)", "termination": "0.5 Y (out of 2 Y), with Zn (out of ZnSn) at 1.29 Å, Sn (out of ZnSn) at 2.57 Å, 1.5 Y (out of 2 Y) at 3.86 Å and ZnSn at 5.14 Å beneath it as cut"}, "method": {"name": "r²SCAN on a slab", "program": "dft", "known_error": "In our r²SCAN tests, work functions were 0.2 eV too low on average and up to 0.7 (37 faces of 16 crystals), and five elements' mean surface energies within 21% of measurement; compounds' are untested."}, "notes": ["The surface stress is rough: in our test on one face of a metal, it went from 0.8 to 1.9 N/m with the mesh and the thickness.", "The cut isn't flat, but goes round some atoms.", "The cut breaks 16.7 Y–Sn (3.17 to 3.38 Å), 16.7 Y–Zn (2.95 to 3.66 Å) and 5.6 Zn–Sn (2.68 Å) bonds per nm², for the two new faces together.", "The slab is bare and stoichiometric. A learned potential (PET-OMat) chose its cut and starting positions, from which r²SCAN relaxed it, with its middle held. A reconstruction may have been missed, and no other thickness was tried.", "The values leave out spin–orbit coupling."], "values": {"surface_energy_J_per_m2": 1.4, "work_function_eV": 3.21, "tensile_surface_stress_averaged_over_directions_N_per_m": 0.9, "outer_atoms_move_out_from_slab_middle_A": {"Y": -0.3}}, "structure": {"cell": {"a": 4.454, "c": 16.166}, "sites": [["Y", "2a", 0, 0, 0], ["Y", "2b", 0, 0, 0.25], ["Zn", "4f", "1/3", "2/3", 0.1611], ["Sn", "4f", "1/3", "2/3", 0.6145]], "relaxed_in": "r²SCAN", "starting_structure": "a calculated one from the Materials Project", "slab": {"atoms": 36, "thickness_A": 11.6, "surface_cell": {"a": 4.45, "b": 16.17, "gamma": 90.0}}}, "ground_state": {"method": "r²SCAN", "program": "dft", "energy_above_hull_meV_per_atom": 0, "magnetic_order": "none"}, "notes_on_the_results": {"notes": ["Another cut of this face gives 1.42 J/m²."]}, "run_times": {"this_property": ["The learned potential PET-OMat, first guess at the structure, which DFT may not use (12 atoms): 7 s on 4 vCPUs (Intel Xeon).", "The learned potential PET-OMat, screening and relaxations of candidate slabs, 3 runs (at most 112 atoms): from 30 s (1 face) to 5.0 min (14 faces) on 16 vCPUs (AMD EPYC), summing to 6.9 min.", "r²SCAN relaxation in a fixed cell, 5 runs (cell with vacuum): from 17 s (12 atoms, 81 k-points, 5 steps) to 2.2 min (48 atoms, 18 k-points, 6 steps) on 16 vCPUs (AMD EPYC), summing to 6.2 min.", "r²SCAN single point, 8 runs: from 10 s (12 atoms, 845 k-points) to 87 s (36 atoms, 52 k-points, cell with vacuum) on 16 vCPUs (AMD EPYC), summing to 7.0 min.", "r²SCAN single point (12 atoms, 169 k-points, cell with vacuum): 46 s on 4 vCPUs (AMD EPYC).", "Together these used 5.4 vCPU-hours.", "These runs were for 5 cuts of its faces together."]}}